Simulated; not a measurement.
{"formula": "NbTeSe", "space_group": "P3m1", "property": "Bader charges", "method": {"name": "r²SCAN+rVV10, with Bader's analysis of the density", "program": "our DFT code", "known_error": "In our tests on over 100 crystals, our DFT code's and VASP's mean charges of an element differed by 0.01 e in the median, and by about 0.3 e at most, in perchlorates, where our DFT code's match a calculation with all the electrons."}, "notes": ["A Bader charge is not an oxidation state: in a salt it's usually smaller, and in an alloy it also counts how the atoms share the space.", "Our own script averages the atoms' charges, and gives any maximum of the density on a bond between two like atoms of a non-metal or metalloid to those atoms.", "Electrons between the atoms, as in an electride, count as an atom's unless the density has a maximum there.", "The values leave out spin–orbit coupling."], "structure": {"cell": {"a": 3.589, "c": 6.583}, "sites": [["Nb", "1a", 0, 0, 0], ["Te", "1b", "1/3", "2/3", 0.2863], ["Se", "1c", "2/3", "1/3", 0.7605]], "relaxed_in": "r²SCAN+rVV10", "starting_structure": "a calculated one from the Alexandria database"}, "values": {"mean_charges_e": {"Nb": 1.4, "Te": -0.55, "Se": -0.84}, "mean_basin_volumes_Å3": {"Nb": 14.5, "Te": 31.5, "Se": 27.4}}, "ground_state": {"method": "r²SCAN+rVV10", "program": "our DFT code", "energy_above_hull_meV_per_atom": 59, "magnetic_order": "none"}, "run_times": {"this_property": ["Our DFT code, r²SCAN+rVV10 single point with Bader charges (3 atoms, 3,630 k-points): 41 s on 4 vCPUs (Intel Xeon)."]}}